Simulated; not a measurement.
{"formula": "K2Ce2HfS6", "space_group": "C2/m", "property": "effective masses", "method": {"name": "r²SCAN+rVV10 without spin–orbit coupling or phonons, as the bare bands' conductivity masses, averaged over each edge's carriers at 300 K", "program": "The DFT code and BoltzTraP2 26.3.1", "known_error": "We have no test on magnets or on bands as narrow as its holes', whose masses depend strongly on the functional, and whose real carriers often hop as small polarons."}, "notes": ["A carrier's mass is the harmonic mean over directions.", "The distance to the next band is the least at one k-point, among the states within 0.1 eV of the edge.", "A density-of-states mass is that of one band with both spins which would hold as many carriers.", "The moments are held in their order, which a real crystal may have lost at 300 K. Another order, even of nearly the same energy, can halve or double a heavy mass.", "Values are capped at 50 mₑ. A heavier mass is only rough, and the interpolation's noise can make it far too light.", "Coordinates of k are in the reciprocal axes of the conventional cell.", "The remaining notes are on the crystal's structure and ground state.", "r²SCAN leaves the 4f electron of trivalent Ce at the Fermi level, which can make an insulator a metal. A partly filled 4f shell has several states in r²SCAN, and a calculation can end in one that is up to 0.1 eV per atom above the lowest.", "Beside the open 4f shell of trivalent Ce, Eu or Yb, the gap in r²SCAN+rVV10 usually opens at the 4f levels, and was 4 to 8 times too narrow in our tests on five oxides.", "r²SCAN+rVV10 can choose the wrong magnetic order, or give one to a crystal that really has none."], "caution": "Some of these results are doubtful; see the notes after them.", "structure": {"cell": {"a": 7.059, "b": 12.006, "c": 7.714, "beta": 108.03}, "sites": [["K", "4g", 0, 0.1719, 0], ["Ce", "4h", 0, 0.3344, 0.5], ["Hf", "2c", 0, 0, 0.5], ["S", "4i", 0.2315, 0, 0.301], ["S", "8j", 0.2201, 0.1533, 0.6993]], "relaxed_in": "r²SCAN+rVV10", "starting_structure": "a calculated one from the Alexandria database"}, "values": {"electron_mass_mₑ": 1.3, "electron_masses_by_direction_mₑ": {"along b": 0.96, "at 9° from [101]": 1.2, "at 3° from [10−1]": 2.5}, "electron_density_of_states_mass_mₑ": 0.83, "effective_density_of_conduction_states_at_300_K_per_cm3": 1.9e+19, "conduction_bottom_at": "zone-boundary point k = (0, 1, 0)", "distance_to_the_next_conduction_band_of_its_spin_eV": 0.2, "distance_to_the_conduction_bottom_of_the_other_spin_eV": 0.13, "hole_mass_mₑ": 42, "hole_masses_by_direction_mₑ": {"along b": 25, "along a": 32, "normal to the ab plane": "over 50"}, "hole_density_of_states_mass_mₑ": 13, "effective_density_of_valence_states_at_300_K_per_cm3": 1.2e+21, "valence_top_at": "Γ", "distance_to_the_next_valence_band_of_its_spin_eV": 0.0, "distance_to_the_valence_top_of_the_other_spin_eV": 2.01}, "ground_state": {"method": "r²SCAN+rVV10", "program": "dft", "energy_above_hull_meV_per_atom": 38, "magnetic_order": "ferromagnetic", "kind_of_order_is_decided_in_this_method": false}, "notes_on_the_results": {"notes": ["Holes, whose edge lies at Γ: 25.1 mₑ along b, 31.8 along a and 1400 normal to the ab plane, with a harmonic mean of 41.7. Their density-of-states mass, that of one band with both spins which would hold as many carriers as all their valleys do, is 13.0 mₑ. At the edge's own wavevector, the next band of its spin lies 0.12 eV lower. Among the states within 0.1 eV of the edge, that vertical distance falls to zero. The other spin's edge lies about 2.01 eV lower.", "HSE06 puts the valence top at zone-boundary point k = (0, 1, 0), so the holes' masses may differ from these.", "The gap of these bands, 0.56 eV, is well under HSE06's, 2.35, so their edges may be other states than the real ones, or have other shapes.", "The conduction band may be cerium's 4f, which r²SCAN misplaces.", "The remaining notes are on the crystal's structure and ground state.", "The magnetic order is undecided, since the lowest states are too close to rank with confidence.", "The magnetic order is in doubt, since the runs that ranked the orders may have filled the orbitals differently.", "An earlier run with moments ended about 32 meV per atom below the ground state that is given, in a state of the electrons that the final runs didn't find again. So the crystal's energy is probably too high by about that, and the differences between its magnetic orders are in doubt."]}, "run_times": {"this_property": ["r²SCAN+rVV10 single point with band energies, 5 runs (11 atoms, 160 k-points, spin-polarised): from 3.8 min (bands at 134 k-points) to 8.2 min (bands at 248 k-points) on 16 vCPUs, summing to 30 min.", "BoltzTraP2, band interpolation and Boltzmann transport (11 atoms, 9 bands, 397 irreducible k-points): 8 s on 4 vCPUs (AMD EPYC).", "Together these used 7.9 vCPU-hours."]}}